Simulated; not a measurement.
{"formula": "BaLa2In3", "space_group": "P4/mmm", "property": "relaxed structure and formation energy", "method": {"name": "r²SCAN", "program": "dft", "known_error": "On alloys and other crystals with few anions or none in our tests, it missed measured formation enthalpies by 0.05 eV per atom and volumes by 1.5% on average. Its competing phases and elements may have used any of our builds. Put on one zero, their energies agreed within 0.13 meV per atom in nine of ten, but about one magnetic run in fifty ended in another state."}, "notes": ["A learned potential took the relaxation's first steps, and DFT finished it. No distortion of lower symmetry was looked for, except any that an order of spins or orbitals brings, so the crystal may be unstable against one.", "The hull is built from a list of measured and predicted phases of these elements, in the same method. Most of those were relaxed by a learned potential and then loosely by DFT, which in a few left the potential's cell as it was.", "The states at the Fermi level are averaged over about 0.1 eV.", "A label such as In1 counts that element's sites, in the structure's order.", "The formation energy is relative to bcc Ba, double hcp La and tetragonal In.", "Our list of phases has no other structure of this formula, so none was compared."], "values": {"formation_energy_eV_per_atom": -0.595, "energy_above_hull_meV_per_atom": 38, "cohesive_energy_eV_per_atom": 3.44, "band_gap_eV": 0.0, "states_at_fermi_level_per_eV_per_atom": 0.69, "unenhanced_sommerfeld_coefficient_mJ_per_K2_per_mol_of_atoms": 1.64, "density_g_per_cm3": 6.29, "volume_Å3_per_atom": 33.41, "magnetic_order": "none", "dimensions_of_bonding": 3, "is_polar": false, "nearest_neighbours_Å": {"La–In": 3.39, "Ba–In": 3.71}, "neighbours": {"Ba": "8 In at 3.71 Å, 4 Ba at 4.06 Å and 2 La at 4.15 Å", "La": "8 In (4 at 3.39 and 4 at 3.47 Å), 5 La (1 at 3.89 and 4 at 4.06 Å) and 1 Ba at 4.15 Å", "In1": "8 La at 3.47 Å", "In2": "4 La at 3.39 Å and 4 Ba at 3.71 Å"}, "shortest_distances_of_other_pairs_Å": {"In–In": 3.74}, "lowest_mixture_of_other_formulas": [{"formula": "LaIn", "space_group": "I4/mmm", "share_of_atoms": 0.667, "formation_energy_eV_per_atom": -0.66, "structure_is_from": "our own calculations"}, {"formula": "BaIn", "space_group": "Cmcm", "share_of_atoms": 0.333, "formation_energy_eV_per_atom": -0.579, "structure_is_from": "the Materials Project"}], "energy_above_that_mixture_meV_per_atom": 38}, "structure": {"cell": {"a": 4.057, "c": 12.182}, "sites": [["Ba", "1a", 0, 0, 0], ["La", "2g", 0, 0, 0.3403], ["In", "1d", 0.5, 0.5, 0.5], ["In", "2h", 0.5, 0.5, 0.1928]], "relaxed_in": "r²SCAN", "before_relaxation": {"source": "a calculated one from the Alexandria database", "space_group": "P4/mmm", "cell": {"a": 4.035, "c": 12.322}, "sites": [["Ba", "1a", 0, 0, 0], ["La", "2g", 0, 0, 0.3414], ["In", "1d", 0.5, 0.5, 0.5], ["In", "2h", 0.5, 0.5, 0.1923]]}}, "notes_on_the_results": {"notes": ["The relaxed crystal is itself among the listed phases, one from Alexandria.", "No lower state came from starting with parallel or opposed spins."]}, "run_times": {"relaxation_and_ground_state": ["The learned potential PET-MAD, first guess at the structure, which DFT may not use (6 atoms): 15 s on 4 vCPUs (AMD EPYC).", "r²SCAN single point, 11 runs: from 8 s (6 atoms, 144 k-points, light settings) to 25 s (6 atoms, 144 k-points, spin-polarised, light settings) on 4 vCPUs (AMD EPYC), summing to 3.2 min.", "r²SCAN relaxation (6 atoms, 243 k-points, 5 steps): 19 s on 4 vCPUs (AMD EPYC).", "r²SCAN single point with band energies (6 atoms, 256 k-points, bands at 130 k-points): 17 s on 4 vCPUs (AMD EPYC).", "Together these used 16 vCPU-minutes."]}}